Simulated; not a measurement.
{"formula": "Mg2FeIr5Si2", "space_group": "P4/mbm", "property": "Mössbauer parameters", "of": {"nucleus": "193Ir"}, "method": {"name": "r²SCAN", "program": "dft", "known_error": "These runs use the DFT code's usual PAW data, as the ground state did."}, "notes": ["The hyperfine field rests on the calculated magnetic order, leaves out its orbital and dipolar parts, which can be as large, and isn't given as a value. It has hardly been tested at this nucleus, and may be several times off.", "Spin–orbit coupling is left out, which can move the gradients at and beside Ir. In our tests it moved some heavy elements' by next to nothing, and Bi's in Bi₂Se₃ by over half.", "The gradients are those of the magnetic state, whose order, uneven filling of the orbitals or slight distortion can give a site a gradient or an asymmetry that the structure's symmetry forbids.", "The remaining notes are on the crystal's structure and ground state.", "r²SCAN puts the magnetic metals Cr, Fe and Co too low in energy beside many of their compounds, so one that has been made can seem unstable, most of all where that element is among its competing phases.", "r²SCAN can give a metal moments that are too large, or that the real one lacks, and can choose the wrong order."], "structure": {"cell": {"a": 9.43, "c": 3.296}, "sites": [["Mg", "4g", 0.1713, 0.6713, 0], ["Fe", "2a", 0, 0, 0], ["Ir", "2c", 0, 0.5, 0.5], ["Ir", "8j", 0.0716, 0.2025, 0.5], ["Si", "4g", 0.37, 0.87, 0]], "relaxed_in": "r²SCAN", "starting_structure": "a calculated one from the Alexandria database"}, "values": {"sites": {"Ir1": {"isomer_shift_mm_per_s": -0.11, "quadrupole_splitting_mm_per_s": 2.62, "Vzz_1e21_V_per_m2": 16.8, "asymmetry": 0.26, "Vzz_axis": "along c", "contact_hyperfine_field_T": null}, "Ir2": {"isomer_shift_mm_per_s": -0.25, "quadrupole_splitting_mm_per_s": 2.7, "Vzz_1e21_V_per_m2": 17.2, "asymmetry": 0.35, "Vzz_axis": "along c", "contact_hyperfine_field_T": null}}, "mean_isomer_shift_mm_per_s": -0.23}, "ground_state": {"method": "r²SCAN", "program": "dft", "energy_above_hull_meV_per_atom": 64, "magnetic_order": "ferromagnetic"}, "notes_on_the_results": {"notes": ["The parameters are for atoms at rest. Velocities are for the γ ray of 73 keV. The splitting has the sign of eQVzz, for the ground level's tabulated quadrupole moment Q of +751 mb (Stone, IAEA, INDC(NDS)-0833, 2021). A site's number counts its element's sites in the structure's order.", "At Ir1 the calculation gives a contact hyperfine field of −11.1 T, counted as positive along the crystal's net spin moment.", "At Ir2 the calculation gives a contact hyperfine field of −21.7 T, counted as positive along the crystal's net spin moment.", "By Löwdin's projections in the DFT code, Ir1's d orbitals hold 8.33 electrons, and dxy + dx²−y² − (dxz + dyz)/2 − dz² is +0.02, with z along the axis of Vzz; Ir2's d orbitals hold 8.27 electrons, and dxy + dx²−y² − (dxz + dyz)/2 − dz² is +0.04, with z along the axis of Vzz. These counts move charge from anions to cations, so they compare only between sites with like neighbours, and to about 0.03 electron. A positive imbalance makes Vzz more positive, but uneven p orbitals, which aren't counted, often outweigh it.", "The isomer shift is against Ir metal, from the density at the nucleus by a straight line that is fitted to the measured shifts of 7 sites. So few sites make the known error itself unsure, and five of them are complex ions, which we calculated in salts of our own choice."]}, "run_times": {"this_property": ["r²SCAN single point with electric field gradients (20 atoms, 640 k-points, spin-polarised): 95 s on 16 vCPUs (Intel Xeon).", "r²SCAN single point with electric field gradients on a coarser k-mesh as a check (20 atoms, 324 k-points, spin-polarised): 4.3 min on 4 vCPUs (Intel Xeon).", "r²SCAN single point (20 atoms, 324 k-points, spin-polarised): 1.9 min on 16 vCPUs (Intel Xeon).", "Together these used 73 vCPU-minutes."]}}